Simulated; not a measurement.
{"formula": "EuY2Cu2Al7", "space_group": "R-3m", "property": "electric field gradients and quadrupole couplings", "method": {"name": "r²SCAN", "program": "dft", "known_error": "In our tests on 74 crystals, none a known magnet or with a U, 83 quadrupole couplings lay typically 10% from the measured ones, but small ones can be far off, and in four salts with nearly degenerate d orbitals Fe's Mössbauer splittings were mostly 1.6 to 3 times too large."}, "notes": ["The gradients are for atoms at rest. Vzz is the tensor's principal value of largest size. A coupling is the size of eQVzz/h, for the isotope's tabulated quadrupole moment Q (Stone, IAEA, INDC(NDS)-0833, 2021). A site's number counts its element's sites in the structure's order.", "Spin–orbit coupling is left out, which can move the gradients at and beside Eu. In our tests it moved some heavy elements' by next to nothing, and Bi's in Bi₂Se₃ by over half.", "We haven't compared a gradient at Eu with measurement, so the known error doesn't cover it.", "At Eu, Y, Al1 and Al2, a coarser mesh of k-points may change the gradient by up to a quarter, or by 0.04 × 10²¹ V/m² where it is small.", "The gradients are those of the magnetic state, whose order, uneven filling of the orbitals or slight distortion can give a site a gradient or an asymmetry that the structure's symmetry forbids. Where it makes a site's atoms differ, the largest is given. An NQR line leaves out the hyperfine field of that order, which would split it.", "The remaining notes are on the crystal's structure and ground state.", "r²SCAN puts Eu's filled 4f levels too high, which narrows the gap of a compound of divalent Eu or closes it, and its volume can be 5% too small.", "r²SCAN can choose the wrong magnetic order in a metal."], "caution": "Some of these results are doubtful; see the notes after them.", "structure": {"cell": {"a": 5.528, "c": 25.426}, "sites": [["Eu", "3a", 0, 0, 0], ["Y", "6c", 0, 0, 0.142], ["Cu", "6c", 0, 0, 0.3352], ["Al", "3b", 0, 0, 0.5], ["Al", "18h", 0.1637, 0.8363, 0.2546]], "relaxed_in": "r²SCAN", "starting_structure": "a guess, made by putting other elements into another crystal's structure, and relaxing or resizing it with learned potentials"}, "values": {"sites": {"Eu": {"Vzz_1e21_V_per_m2": 6.06, "asymmetry": 0.02, "isotope": "151Eu", "quadrupole_coupling_size_MHz": 132, "highest_NQR_line_MHz": 39.7}, "Y": {"Vzz_1e21_V_per_m2": 1.43, "asymmetry": 0.07}, "Cu": {"Vzz_1e21_V_per_m2": -0.58, "asymmetry": 0.04, "Vzz_axis": "along c", "isotope": "63Cu", "quadrupole_coupling_size_MHz": 3.06, "highest_NQR_line_MHz": 1.53}, "Al1": {"Vzz_1e21_V_per_m2": 0.92, "asymmetry": 0.03, "isotope": "27Al", "quadrupole_coupling_size_MHz": 3.28, "highest_NQR_line_MHz": 0.983}, "Al2": {"Vzz_1e21_V_per_m2": 0.96, "asymmetry": 0.32, "isotope": "27Al", "quadrupole_coupling_size_MHz": 3.41, "highest_NQR_line_MHz": 1.0}}}, "ground_state": {"method": "r²SCAN", "program": "dft", "energy_above_hull_meV_per_atom": 0, "magnetic_order": "antiferromagnetic"}, "notes_on_the_results": {"notes": ["At Cu, a coarser mesh of k-points changes the gradient by 6%.", "By Löwdin's projections, Cu's d orbitals hold 9.72 electrons, and dxy + dx²−y² − (dxz + dyz)/2 − dz² is +0.06, with z along the axis of Vzz. These counts move charge from anions to cations, so they compare only between sites with like neighbours, and to about 0.03 electron. A positive imbalance makes Vzz more positive, but uneven p orbitals, which aren't counted, often outweigh it."]}, "run_times": {"this_property": ["r²SCAN single point with electric field gradients, 2 runs (24 atoms, 420 k-points, spin-polarised): 7.8 to 65 min each on 32 vCPUs (Intel Xeon).", "r²SCAN single point with electric field gradients (24 atoms, 210 k-points, spin-polarised): 95 s on 16 vCPUs (Intel Xeon).", "r²SCAN single point with electric field gradients, with its SCF unconverged (24 atoms, 210 k-points, spin-polarised): 7.5 min on 16 vCPUs (Intel Xeon).", "r²SCAN single point (24 atoms, 250 k-points, spin-polarised): 6.7 min on 16 vCPUs (Intel Xeon).", "Together these used 43 vCPU-hours."]}}